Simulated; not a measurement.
{"formula": "Rb4Fe2O5", "space_group": "C2/c", "property": "Bader charges", "method": {"name": "r²SCAN+U (U = 2.5 eV on Fe), with Bader's analysis of the density", "program": "our DFT code", "known_error": "In our tests on over 100 crystals, our DFT code's and VASP's mean charges of an element differed by 0.01 e in the median, and by about 0.3 e at most, in perchlorates, where our DFT code's match a calculation with all the electrons."}, "notes": ["A Bader charge is not an oxidation state: in a salt it's usually smaller, and in an alloy it also counts how the atoms share the space.", "Our own script averages the atoms' charges, and gives any maximum of the density on a bond between two like atoms of a non-metal or metalloid to those atoms.", "The remaining notes are on the crystal's structure and ground state.", "In our tests on oxides, the gap in r²SCAN with a U missed measured ones by 0.5 eV on average, and was about as often too wide as too narrow.", "r²SCAN+U can choose the wrong magnetic order, or give one to a crystal that really has none."], "caution": "The crystal's structure or ground state is in some doubt; see the notes after the results.", "structure": {"cell": {"a": 7.122, "b": 17.53, "c": 7.255, "beta": 104.42}, "sites": [["Rb", "4e", 0, 0.0216, 0.25], ["Rb", "4e", 0, 0.4632, 0.25], ["Rb", "8f", 0.1466, 0.3211, 0.6133], ["Fe", "8f", 0.1494, 0.1549, 0.9032], ["O", "4c", 0.25, 0.25, 0], ["O", "8f", 0.1284, 0.1481, 0.6324], ["O", "8f", 0.2172, 0.4228, 0.9578]], "relaxed_in": "r²SCAN+U (U = 2.5 eV on Fe)", "starting_structure": "a calculated one from the Materials Project"}, "values": {"mean_charges_e": {"Rb": 0.83, "Fe": 1.68, "O": -1.34}, "mean_basin_volumes_Å3": {"Rb": 25.9, "Fe": 10.3, "O": 18.3}}, "ground_state": {"method": "r²SCAN+U", "program": "our DFT code", "energy_above_hull_meV_per_atom": 0, "magnetic_order": "antiferromagnetic"}, "notes_on_the_results": {"notes": ["The remaining notes are on the crystal's structure and ground state.", "Learned potentials relaxed some other structures of this formula and put them higher, and DFT didn't calculate them, so one may still be lower."]}, "run_times": {"this_property": ["Our DFT code, r²SCAN+U single point with Bader charges (22 atoms, 108 k-points, spin-polarised): 73 s on 16 vCPUs (AMD EPYC)."]}}